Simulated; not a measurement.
{"material": "amorphous SiO₂/largely crystalline HfO₂ with an oxide layer of 75% Nb and 25% B", "family": "dipole layers between amorphous silica and largely crystalline hafnia", "design": {"dopant": "Nb", "codopant": "B", "share": 25}, "added_cations_1e14_per_cm2": {"B": 1.81, "Nb": 5.44}, "method": "Learned potentials made this structure. NEP89 quenched the two films, and PET-MAD relaxed them, and then, with every mass set to 25 u, melted the middle of the stack at 5000 K, held it at 3200 K for 4.5 ps, cooled it to 1400 K in 9 ps and then to 100 K, and relaxed it. r²SCAN at 500 eV (PAW, Γ point, dipole correction) then relaxed it for up to 12 steps, towards 0.12 eV/Å. Atoms tagged 0 stayed where the potentials put them, and those tagged 2 moved as one body. The undoped stacks' and crystalline oxides' values were calculated beforehand in the DFT code, with the same PAW files. A threshold shift is the vacuum step of a blank, which is the same stack with a layer of HfO₂, less this stack's.", "check_against_measurements": "This method missed its check: for six elements, differences between mean shifts were 0.32 V off, where 0.25 was allowed and predicting no change gives 0.44. That supports a large change's direction, and not its size. The other quantities are unchecked. No measured shift was compared for B. No measured shift was compared for Nb.", "limits": "There is no silicon channel, gate metal or fixed charge, and the layer was put at the interface by hand. The potentials have no explicit long-range electrostatics. PET-MAD's energies favour large dipoles more than r²SCAN's do, so it probably exaggerates differences between layers. The slab's free faces can set its gap. The melt's height is fixed by an assumed volume for each oxide, which the added thickness mostly repeats.", "note": "This is one small glass. Its step scatters from glass to glass by 0.6 to 1.2 V, depending on the layer, so only the mean of many is a prediction. A state's shares are as the DFT code divides it among the atoms, and another division would give other shares.", "zero_of_the_shifts": "The blank only adds HfO₂ to HfO₂, which should shift nothing, yet its vacuum step lies 0.26 ± 0.05 V from that of the stack with no layer, for an unknown cause. So the zero of these shifts is unsure by about that much, and those from the blank were mostly more negative than the measured ones. This layer's mean shift is negative from the blank and positive from the stack with no layer, so the calculation doesn't show which way it moves a threshold.", "threshold_shift_of_all_cells_V": {"mean": -0.247, "standard_error": 0.063, "cells": 122, "mean_from_the_stack_with_no_layer": 0.011}, "r2SCAN": {"vacuum_step_hafnia_less_silica_eV": -1.483, "slab_gap_eV": 3.338, "highest_filled_state_shares": {"Si": 0.01, "O": 0.94, "Hf": 0.01, "B": 0.03, "Nb": 0.02}, "lowest_empty_state_shares": {"Si": 0.0, "O": 0.31, "Hf": 0.05, "B": 0.0, "Nb": 0.63}, "threshold_shift_V": 0.216, "largest_force_left_eV_per_angstrom": 0.101, "dopants": {"B": {"effective_coordination_number": 2.97, "oxygen_bond_angstrom": 1.364, "share_of_its_oxygens_on_Si": 0.6, "share_of_its_oxygens_on_Hf": 0.0}, "Nb": {"effective_coordination_number": 4.98, "oxygen_bond_angstrom": 1.924, "share_of_its_oxygens_on_Si": 0.26, "share_of_its_oxygens_on_Hf": 0.56}}, "Si_O_Si_bridges": 43, "oxygens_on_one_Si": 10, "O_O_bonds": 0}, "structure_from_the_learned_potentials": {"cell_angstrom": [10.5, 10.5, 30.0], "elements": "Si O Si O O O O O O Si O O Si O O O Si O O O Si O O O Si O O O O O Si O Si Si Si Si Si Si O O O O O Si Si O O O Si O O Si O Si Si O O Si O Si O O O O Si O O O O O Si O O O O Hf O O O O Hf O O Hf O Hf Hf O O O O O Hf O Hf O Hf O Hf Hf Hf O Hf O Hf O Hf O Hf O O Hf O O Hf O Hf O O O O O O Hf Hf Hf Hf O O O O Hf O O O O O O O O O Hf O O O O B O O O O O O B O Nb O Nb O O O Nb Nb O O Nb Nb O O O", "tags": "11010110011110111000000011111010111100011100100100101001100110111001000112222112122212121111211211121212221122211211221112111221122222221111221211111111111111111111111111", "positions_angstrom": [[7.269, 6.433, 12.215], [9.144, 9.386, 18.891], [9.562, 9.841, 6.724], [10.275, 8.419, 12.437], [8.583, 8.67, 6.116], [6.354, 5.105, 12.084], [7.49, 8.144, 17.239], [3.155, 3.699, 8.279], [9.185, 4.072, 6.019], [3.333, 5.072, 11.624], [2.454, 0.44, 10.135], [0.114, 0.229, 11.286], [7.692, 8.196, 9.902], [2.905, 9.26, 8.011], [3.524, 8.683, 10.817], [5.921, 3.39, 10.123], [2.556, 9.357, 9.651], [1.441, 1.63, 7.714], [7.373, 2.01, 6.198], [2.531, 6.176, 7.729], [7.741, 3.559, 6.65], [5.068, 5.57, 8.008], [2.299, 7.861, 5.788], [6.284, 1.317, 8.47], [1.647, 0.706, 11.55], [1.158, 3.046, 9.959], [9.084, 8.962, 10.089], [4.138, 3.691, 11.915], [7.508, 10.425, 12.494], [8.574, 0.166, 7.741], [6.368, 9.346, 12.076], [7.752, 3.458, 8.306], [3.571, 9.212, 12.403], [7.003, 2.479, 9.365], [5.73, 3.655, 11.705], [7.705, 1.494, 12.126], [7.122, 0.737, 7.214], [2.515, 6.272, 6.111], [0.587, 4.054, 7.734], [4.979, 10.039, 12.47], [6.428, 2.448, 12.53], [3.537, 5.597, 10.116], [2.121, 0.061, 5.81], [1.067, 1.28, 6.146], [6.891, 8.369, 15.78], [4.037, 5.784, 5.634], [10.129, 0.573, 5.811], [1.121, 8.656, 10.02], [3.575, 5.255, 8.563], [0.416, 9.106, 7.235], [6.499, 7.819, 12.697], [7.108, 8.424, 6.815], [8.369, 6.038, 13.339], [5.492, 5.781, 6.448], [1.964, 9.177, 6.685], [6.5, 9.117, 10.486], [4.18, 1.022, 17.793], [1.657, 3.068, 8.451], [7.347, 8.009, 8.374], [0.987, 3.451, 11.497], [7.817, 6.797, 10.731], [6.373, 9.893, 6.655], [3.897, 6.171, 12.606], [1.77, 4.798, 11.871], [10.397, 9.145, 10.972], [0.985, 2.749, 5.436], [1.237, 5.369, 5.563], [7.922, 1.776, 10.526], [6.233, 7.219, 6.182], [6.572, 4.59, 6.122], [0.334, 4.105, 6.134], [8.204, 8.486, 14.813], [4.603, 3.816, 17.386], [2.275, 8.219, 22.743], [0.512, 3.286, 24.558], [4.024, 7.105, 23.03], [5.77, 5.699, 22.544], [0.488, 1.581, 20.847], [5.948, 7.004, 19.0], [7.528, 0.479, 24.495], [5.783, 0.408, 20.408], [4.02, 3.29, 24.556], [0.519, 0.477, 24.501], [4.018, 1.854, 23.032], [4.26, 4.443, 20.152], [0.524, 7.102, 23.036], [9.143, 5.581, 20.447], [7.516, 3.288, 24.554], [7.258, 3.466, 17.307], [7.534, 6.949, 20.94], [2.849, 0.41, 15.461], [1.788, 0.768, 18.734], [9.267, 4.438, 24.131], [3.855, 1.599, 20.78], [3.944, 2.777, 19.032], [2.263, 0.442, 22.546], [9.236, 0.248, 20.47], [2.261, 8.473, 19.547], [7.762, 2.879, 19.11], [2.266, 4.437, 24.131], [2.219, 10.388, 20.514], [5.768, 2.97, 22.736], [5.758, 5.689, 20.493], [4.017, 5.729, 24.498], [0.514, 1.852, 23.029], [4.03, 8.538, 24.558], [4.284, 8.271, 19.039], [0.546, 6.531, 20.744], [5.769, 4.439, 24.125], [7.524, 8.538, 24.556], [5.775, 8.222, 22.735], [2.445, 5.75, 19.888], [9.03, 6.906, 18.989], [9.267, 5.698, 22.551], [0.233, 8.127, 19.191], [2.831, 6.356, 15.555], [9.277, 9.69, 24.127], [9.278, 8.22, 22.743], [1.074, 6.429, 18.205], [4.015, 6.89, 20.842], [5.886, 2.1, 19.253], [0.529, 8.535, 24.564], [4.754, 4.756, 14.776], [1.225, 0.349, 16.603], [0.518, 2.492, 18.901], [7.52, 1.854, 23.025], [5.777, 9.687, 24.126], [7.46, 9.595, 20.681], [4.155, 9.643, 20.58], [5.772, 0.445, 22.544], [7.515, 5.731, 24.503], [7.524, 7.105, 23.031], [4.021, 0.479, 24.5], [2.265, 2.966, 22.746], [9.273, 0.445, 22.54], [2.26, 5.694, 22.548], [0.361, 9.472, 20.768], [9.183, 1.471, 18.83], [7.344, 4.45, 20.326], [2.059, 3.799, 19.237], [0.518, 5.727, 24.508], [2.276, 9.688, 24.132], [7.632, 1.622, 20.928], [9.266, 2.972, 22.738], [0.888, 8.941, 17.374], [6.002, 9.729, 15.717], [8.286, 4.95, 14.234], [3.624, 8.306, 13.728], [7.261, 4.753, 15.052], [8.909, 1.952, 13.093], [3.44, 6.482, 18.28], [9.962, 3.682, 11.918], [0.581, 7.502, 15.3], [9.415, 3.22, 13.09], [5.929, 9.562, 18.783], [5.861, 3.704, 16.017], [1.633, 2.159, 12.24], [2.144, 7.409, 16.952], [9.305, 4.02, 14.173], [5.836, 7.213, 15.335], [0.048, 10.23, 15.043], [4.297, 6.557, 14.425], [4.566, 0.395, 16.157], [3.576, 8.734, 17.116], [2.308, 10.198, 12.626], [10.036, 8.609, 14.356], [7.506, 8.304, 19.16], [0.594, 2.141, 16.943], [9.667, 3.97, 19.398], [5.43, 1.936, 15.457]]}, "structure_after_r2SCAN": {"cell_angstrom": [10.5, 10.5, 30.0], "elements": "Si O Si O O O O O O Si O O Si O O O Si O O O Si O O O Si O O O O O Si O Si Si Si Si Si Si O O O O O Si Si O O O Si O O Si O Si Si O O Si O Si O O O O Si O O O O O Si O O O O Hf O O O O Hf O O Hf O Hf Hf O O O O O Hf O Hf O Hf O Hf Hf Hf O Hf O Hf O Hf O Hf O O Hf O O Hf O Hf O O O O O O Hf Hf Hf Hf O O O O Hf O O O O O O O O O Hf O O O O B O O O O O O B O Nb O Nb O O O Nb Nb O O Nb Nb O O O", "tags": "11010110011110111000000011111010111100011100100100101001100110111001000112222112122212121111211211121212221122211211221112111221122222221111221211111111111111111111111111", "positions_angstrom": [[7.262, 6.53, 12.213], [8.892, 9.776, 18.892], [9.562, 9.841, 6.724], [10.194, 8.616, 12.456], [8.583, 8.67, 6.116], [6.379, 5.183, 12.06], [7.268, 8.494, 17.264], [3.155, 3.699, 8.279], [9.185, 4.072, 6.019], [3.341, 5.176, 11.642], [2.465, 0.525, 10.089], [0.111, 0.354, 11.208], [7.718, 8.262, 9.887], [2.905, 9.26, 8.011], [3.558, 8.777, 10.789], [5.904, 3.416, 10.121], [2.565, 9.428, 9.641], [1.441, 1.63, 7.714], [7.373, 2.01, 6.198], [2.531, 6.176, 7.729], [7.741, 3.559, 6.65], [5.068, 5.57, 8.008], [2.299, 7.861, 5.788], [6.284, 1.317, 8.47], [1.641, 0.821, 11.494], [1.135, 3.111, 9.958], [9.116, 9.021, 10.032], [4.159, 3.806, 11.955], [7.522, 10.494, 12.5], [8.574, 0.166, 7.741], [6.376, 9.431, 12.049], [7.752, 3.458, 8.306], [3.578, 9.347, 12.351], [6.981, 2.496, 9.362], [5.743, 3.734, 11.701], [7.709, 1.563, 12.12], [7.122, 0.737, 7.214], [2.515, 6.272, 6.111], [0.587, 4.054, 7.734], [4.994, 10.152, 12.414], [6.448, 2.532, 12.533], [3.55, 5.629, 10.11], [2.121, 0.061, 5.81], [1.067, 1.28, 6.146], [6.724, 8.658, 15.778], [4.037, 5.784, 5.634], [10.129, 0.573, 5.811], [1.143, 8.734, 10.064], [3.575, 5.255, 8.563], [0.416, 9.106, 7.235], [6.462, 7.907, 12.676], [7.108, 8.424, 6.815], [8.353, 6.178, 13.356], [5.492, 5.781, 6.448], [1.964, 9.177, 6.685], [6.542, 9.207, 10.463], [3.988, 1.363, 17.749], [1.657, 3.068, 8.451], [7.347, 8.009, 8.374], [0.977, 3.554, 11.494], [7.842, 6.888, 10.747], [6.373, 9.893, 6.655], [3.847, 6.325, 12.603], [1.776, 4.888, 11.865], [10.39, 9.261, 10.959], [0.985, 2.749, 5.436], [1.237, 5.369, 5.563], [7.913, 1.813, 10.517], [6.233, 7.219, 6.182], [6.572, 4.59, 6.122], [0.334, 4.105, 6.134], [8.07, 8.736, 14.843], [4.45, 4.148, 17.352], [2.013, 8.63, 22.73], [0.25, 3.696, 24.545], [3.761, 7.516, 23.016], [5.507, 6.11, 22.531], [0.253, 1.978, 20.819], [5.681, 7.403, 19.0], [7.266, 0.89, 24.482], [5.528, 0.804, 20.394], [3.757, 3.7, 24.543], [0.256, 0.887, 24.488], [3.755, 2.265, 23.018], [4.005, 4.834, 20.09], [0.261, 7.513, 23.023], [8.901, 5.978, 20.432], [7.253, 3.699, 24.541], [7.11, 3.734, 17.302], [7.273, 7.366, 20.922], [2.685, 0.797, 15.405], [1.61, 1.212, 18.709], [9.004, 4.849, 24.118], [3.593, 2.009, 20.758], [3.695, 3.147, 18.979], [2.0, 0.853, 22.533], [8.994, 0.637, 20.461], [2.017, 8.918, 19.524], [7.53, 3.266, 19.144], [2.003, 4.848, 24.118], [1.969, 10.812, 20.502], [5.505, 3.381, 22.723], [5.482, 6.087, 20.48], [3.754, 6.14, 24.484], [0.251, 2.263, 23.016], [3.768, 8.948, 24.545], [4.025, 8.683, 19.032], [0.303, 6.926, 20.718], [5.506, 4.85, 24.112], [7.261, 8.949, 24.543], [5.512, 8.633, 22.721], [2.192, 6.118, 19.852], [8.795, 7.297, 18.987], [9.004, 6.109, 22.537], [-0.0, 8.531, 19.16], [2.735, 6.658, 15.604], [9.014, 10.101, 24.114], [9.015, 8.631, 22.73], [0.845, 6.831, 18.181], [3.747, 7.288, 20.827], [5.634, 2.506, 19.274], [0.266, 8.946, 24.55], [4.645, 4.962, 14.732], [1.063, 0.713, 16.557], [0.272, 2.872, 18.847], [7.257, 2.265, 23.012], [5.514, 10.098, 24.113], [7.207, 9.996, 20.685], [3.908, 10.054, 20.578], [5.509, 0.856, 22.531], [7.252, 6.142, 24.49], [7.261, 7.516, 23.017], [3.758, 0.89, 24.486], [2.002, 3.377, 22.733], [9.01, 0.856, 22.526], [1.998, 6.105, 22.535], [0.116, 9.875, 20.749], [8.949, 1.857, 18.833], [7.086, 4.887, 20.27], [1.811, 4.195, 19.145], [0.255, 6.138, 24.495], [2.013, 10.098, 24.118], [7.386, 2.023, 20.924], [9.004, 3.383, 22.725], [0.661, 9.331, 17.346], [5.806, 9.993, 15.662], [8.191, 5.104, 14.254], [3.582, 8.486, 13.705], [7.162, 5.035, 15.089], [8.942, 2.025, 13.038], [3.204, 6.89, 18.284], [9.975, 3.832, 11.973], [0.458, 7.789, 15.314], [9.359, 3.326, 13.088], [5.691, 9.96, 18.779], [5.735, 3.967, 16.01], [1.624, 2.256, 12.22], [1.932, 7.767, 16.911], [9.098, 4.071, 14.184], [5.712, 7.45, 15.361], [-0.066, 10.504, 14.971], [4.191, 6.771, 14.443], [4.387, 0.687, 16.131], [3.339, 9.128, 17.083], [2.31, 10.32, 12.566], [9.894, 8.88, 14.35], [7.257, 8.685, 19.178], [0.348, 2.465, 16.893], [9.438, 4.352, 19.426], [5.312, 2.203, 15.458]]}, "run_times": ["melt and quench of 2 cells with the learned potential PET-MAD, 64 runs (170 atoms): 2,084 to 5,626 s each on 4 vCPUs (AMD EPYC, Intel Xeon).", "r²SCAN relaxation, 126 runs (170 atoms): 123 to 1,141 s each on 16 vCPUs (AMD EPYC, Intel Xeon).", "HSE06 single point, 4 runs (170 atoms): 560 to 1,243 s each on 16 vCPUs (Intel Xeon)."]}